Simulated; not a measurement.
{"formula": "MgP4", "space_group": "P2_1/c", "property": "elastic stiffness", "method": {"name": "r²SCAN, from the stresses under strains of about 1% with the atoms relaxed, at 0 K", "program": "dft", "known_error": "In our tests of r²SCAN on semiconductors and insulators without moments, the bulk modulus was typically 6% from the measured one (167 crystals), and the shear modulus 4%, mostly too high (57)."}, "notes": ["The constants are the independent ones, in Voigt's notation, with x along a and y in the plane of a and b.", "The first three moduli are a polycrystal's, as Hill's means of Reuss's and Voigt's bounds, and they give the sound speeds and the Debye temperature. The hydrostatic bulk modulus is a single crystal's, in the limit of zero pressure. The minimum conductivity is Cahill's estimate of what vibrations alone would carry in the same solid fully disordered, at high temperature, and isn't the crystal's.", "An elastically stable crystal can still have unstable vibrations."], "values": {"bulk_modulus_GPa": 63.5, "shear_modulus_GPa": 41.8, "young_modulus_GPa": 103, "poisson_ratio": 0.23, "elastically_stable": true, "elastic_constants_GPa": {"C11": 101, "C12": 40.8, "C13": 36.7, "C22": 107, "C23": 40.1, "C33": 135, "C44": 53.9, "C55": 37.8, "C66": 48.1, "C15": -4.9, "C25": 1.3, "C35": -12.6, "C46": -1.9}, "density_g_per_cm3": 2.49, "hydrostatic_bulk_modulus_GPa": 62.8, "bulk_modulus_bounds_GPa": [62.8, 64.2], "shear_modulus_bounds_GPa": [40.7, 43.0], "universal_anisotropy_index": 0.3, "bulk_over_shear_modulus": 1.52, "young_moduli_along_x_y_z_GPa": [81.2, 84.2, 111], "linear_compressibilities_along_x_y_z_per_TPa": [6.29, 5.31, 4.32], "longitudinal_sound_speed_km_per_s": 6.92, "transverse_sound_speed_km_per_s": 4.1, "mean_sound_speed_km_per_s": 4.54, "debye_temperature_K": 500, "minimum_lattice_thermal_conductivity_W_per_m_K": 1.2}, "measured": ["Measured: density 2.56 g/cm³ (CdP4 type, powder, directly measured density)."], "structure": {"cell": {"a": 5.175, "b": 5.104, "c": 7.56, "beta": 98.77}, "sites": [["Mg", "2a", 0, 0, 0], ["P", "4e", 0.2535, 0.2061, 0.7536], ["P", "4e", 0.3975, 0.6086, 0.0994]], "relaxed_in": "r²SCAN", "starting_structure": "a measured one from the Crystallography Open Database"}, "ground_state": {"method": "r²SCAN", "program": "dft", "energy_above_hull_meV_per_atom": 0, "magnetic_order": "none"}, "notes_on_the_results": {"notes": ["The remaining notes are on the crystal's structure and ground state.", "At its size, the gap in r²SCAN is typically 20 to 40% too narrow, by our tests, and can be under half the real one."]}, "run_times": {"this_property": ["r²SCAN relaxation in a fixed cell for the elastic constants, 9 runs (10 atoms, 280 k-points): from 13 s (2 steps) to 41 s (5 steps) on 16 vCPUs (AMD EPYC), summing to 4.0 min."]}}